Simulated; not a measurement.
{"material": "amorphous Dy₀.₇Ga₀.₃O₁.₅ on GaN", "family": "amorphous insulators on GaN and silicon carbide", "design": {"channel": "GaN", "host": "Dy", "guest": "Ga", "share": 0.3, "nitrogen": 0}, "what": "one periodic stack of amorphous Dy₀.₇Ga₀.₃O₁.₅ and GaN(0001), with two interfaces", "formula": "Dy31Ga133H18N120O75", "method": "Quenched from the melt with the learned potential PET-MAD, and partly relaxed in r²SCAN (our DFT code) with the channel's inner planes held. The barriers use this stack's line-up, HSE06 edges for the channel, and dielectric-dependent PBE0 edges for the vibrating glass. The channel is two mirrored halves, whose backs are capped with hydrogen and face each other across a gap.", "check_against_measurements": {"summary": "Barriers for holes were compared with 18 photoemission values from three groups, mostly of simple oxides on GaN. A change of insulator within one group's values was 0.63 eV off, against 1.03 eV for predicting no change, but among the metal oxides alone it was hardly better than predicting no change. Barriers for electrons failed the same check (1.6 eV off, no better than no change), and oxynitrides, the interface's own dipole and the other properties are unchecked.", "properties": {"barrier for holes": {"bar": "missed, with an error in a change of 0.63 eV, where 0.5 was allowed and predicting no change gives 1.03", "least_change_taken_as_resolved": "0.65 eV"}}, "failed": {"barrier for electrons": "an error in a change of 1.63 eV, against a bar of 0.50 and 1.60 for predicting no change"}}, "caveats": ["The learned potential treated Dy as Y. DFT has Dy with its 4f shell in the core, so the edges leave out any 4f levels.", "The hybrid's gaps of these glasses can miss those of real films by about 2 eV either way. Silica's is 9.9 eV against a measured 8.9 (Afanas'ev and Stesmans, 2000), and MgO's barriers on GaN are 2.3 eV for holes and 0.1 for electrons, against a measured 1.2 and 2.8 (Supardan and colleagues, 2019)."], "caution": "Some of these results are doubtful; see the notes after them.", "quench_ps": 13.8, "barriers_ev": {"electrons": 1.124, "holes": 1.193}, "r2scan_gap_at_one_k_point_ev": 2.297, "largest_force_left_ev_angstrom": 0.049, "structure_from_learned_potential": {"lattice_angstrom": [[9.567, 5.524, 0.0], [-9.567, 5.524, 0.0], [0.0, 0.0, 46.236]], "sites_fractional": [["Ga", 0.9982, 0.492, 0.6061], ["Ga", 0.1695, 0.8289, 0.6082], ["Ga", 0.0021, 0.0008, 0.6079], ["Ga", 0.1647, 0.3297, 0.6069], ["Ga", 0.335, 0.6633, 0.6034], ["Ga", 0.331, 0.1613, 0.6069], ["Ga", 0.4937, 0.4952, 0.6052], ["Ga", 0.6715, 0.832, 0.6089], ["Ga", 0.5011, 0.9968, 0.6074], ["Ga", 0.6698, 0.3353, 0.5985], ["Ga", 0.8458, 0.67, 0.6084], ["Ga", 0.836, 0.1631, 0.6064], ["N", 0.1637, 0.6622, 0.5929], ["N", 0.3343, 0.9946, 0.5931], ["N", 0.1685, 0.166, 0.5928], ["N", 0.3298, 0.4948, 0.5911], ["N", 0.5062, 0.834, 0.593], ["N", 0.4991, 0.3294, 0.5925], ["N", 0.671, 0.6626, 0.5946], ["N", 0.8344, 0.9964, 0.5927], ["N", 0.6667, 0.1648, 0.5934], ["N", 0.8362, 0.5018, 0.5919], ["N", 0.007, 0.8352, 0.5936], ["N", 0.9992, 0.3289, 0.5917], ["Ga", 0.1659, 0.6667, 0.5506], ["Ga", 0.333, 0.9986, 0.551], ["Ga", 0.1663, 0.1665, 0.5509], ["Ga", 0.332, 0.4987, 0.5498], ["Ga", 0.502, 0.8339, 0.5508], ["Ga", 0.4978, 0.3326, 0.5497], ["Ga", 0.668, 0.667, 0.5517], ["Ga", 0.8336, 0.9988, 0.551], ["Ga", 0.6667, 0.1642, 0.55], ["Ga", 0.8358, 0.5028, 0.5495], ["Ga", 0.0014, 0.8342, 0.5513], ["Ga", 0.0004, 0.3328, 0.5503], ["N", 0.0, 0.5, 0.5368], ["N", 0.1667, 0.8333, 0.5368], ["N", 0.0, 0.0, 0.5368], ["N", 0.1667, 0.3333, 0.5368], ["N", 0.3333, 0.6667, 0.5368], ["N", 0.3333, 0.1667, 0.5368], ["N", 0.5, 0.5, 0.5368], ["N", 0.6667, 0.8333, 0.5368], ["N", 0.5, 0.0, 0.5368], ["N", 0.6667, 0.3333, 0.5368], ["N", 0.8333, 0.6667, 0.5368], ["N", 0.8333, 0.1667, 0.5368], ["Ga", 0.0, 0.5, 0.4945], ["Ga", 0.1667, 0.8333, 0.4945], ["Ga", 0.0, 0.0, 0.4945], ["Ga", 0.1667, 0.3333, 0.4945], ["Ga", 0.3333, 0.6667, 0.4945], ["Ga", 0.3333, 0.1667, 0.4945], ["Ga", 0.5, 0.5, 0.4945], ["Ga", 0.6667, 0.8333, 0.4945], ["Ga", 0.5, 0.0, 0.4945], ["Ga", 0.6667, 0.3333, 0.4945], ["Ga", 0.8333, 0.6667, 0.4945], ["Ga", 0.8333, 0.1667, 0.4945], ["N", 0.1667, 0.6667, 0.4806], ["N", 0.3333, 1.0, 0.4806], ["N", 0.1667, 0.1667, 0.4806], ["N", 0.3333, 0.5, 0.4806], ["N", 0.5, 0.8333, 0.4806], ["N", 0.5, 0.3333, 0.4806], ["N", 0.6667, 0.6667, 0.4806], ["N", 0.8333, 1.0, 0.4806], ["N", 0.6667, 0.1667, 0.4806], ["N", 0.8333, 0.5, 0.4806], ["N", 0.0, 0.8333, 0.4806], ["N", 1.0, 0.3333, 0.4806], ["Ga", 0.1667, 0.6667, 0.4383], ["Ga", 0.3333, 1.0, 0.4383], ["Ga", 0.1667, 0.1667, 0.4383], ["Ga", 0.3333, 0.5, 0.4383], ["Ga", 0.5, 0.8333, 0.4383], ["Ga", 0.5, 0.3333, 0.4383], ["Ga", 0.6667, 0.6667, 0.4383], ["Ga", 0.8333, 1.0, 0.4383], ["Ga", 0.6667, 0.1667, 0.4383], ["Ga", 0.8333, 0.5, 0.4383], ["Ga", 0.0, 0.8333, 0.4383], ["Ga", 1.0, 0.3333, 0.4383], ["N", 0.0, 0.5, 0.4245], ["N", 0.1667, 0.8333, 0.4245], ["N", 0.0, 0.0, 0.4245], ["N", 0.1667, 0.3333, 0.4245], ["N", 0.3333, 0.6667, 0.4245], ["N", 0.3333, 0.1667, 0.4245], ["N", 0.5, 0.5, 0.4245], ["N", 0.6667, 0.8333, 0.4245], ["N", 0.5, 0.0, 0.4245], ["N", 0.6667, 0.3333, 0.4245], ["N", 0.8333, 0.6667, 0.4245], ["N", 0.8333, 0.1667, 0.4245], ["Ga", 0.0, 0.5, 0.3821], ["Ga", 0.1667, 0.8333, 0.3821], ["Ga", 0.0, 0.0, 0.3821], ["Ga", 0.1667, 0.3333, 0.3821], ["Ga", 0.3333, 0.6667, 0.3821], ["Ga", 0.3333, 0.1667, 0.3821], ["Ga", 0.5, 0.5, 0.3821], ["Ga", 0.6667, 0.8333, 0.3821], ["Ga", 0.5, 0.0, 0.3821], ["Ga", 0.6667, 0.3333, 0.3821], ["Ga", 0.8333, 0.6667, 0.3821], ["Ga", 0.8333, 0.1667, 0.3821], ["N", 0.1667, 0.6667, 0.3683], ["N", 0.3333, 1.0, 0.3683], ["N", 0.1667, 0.1667, 0.3683], ["N", 0.3333, 0.5, 0.3683], ["N", 0.5, 0.8333, 0.3683], ["N", 0.5, 0.3333, 0.3683], ["N", 0.6667, 0.6667, 0.3683], ["N", 0.8333, 1.0, 0.3683], ["N", 0.6667, 0.1667, 0.3683], ["N", 0.8333, 0.5, 0.3683], ["N", 0.0, 0.8333, 0.3683], ["N", 1.0, 0.3333, 0.3683], ["H", 0.3333, 1.0, 0.3462], ["H", 0.1667, 0.1667, 0.3462], ["H", 0.3333, 0.5, 0.3462], ["H", 0.5, 0.8333, 0.3462], ["H", 0.6667, 0.6667, 0.3462], ["H", 0.6667, 0.1667, 0.3462], ["H", 0.8333, 0.5, 0.3462], ["H", 0.0, 0.8333, 0.3462], ["H", 1.0, 0.3333, 0.3462], ["Ga", 0.0014, 0.4968, 0.0017], ["Ga", 0.1735, 0.8393, 0.9991], ["Ga", 0.0006, 0.9968, 0.9991], ["Ga", 0.1655, 0.3297, 0.0003], ["Ga", 0.3381, 0.6725, 0.9991], ["Ga", 0.3374, 0.1666, 0.9969], ["Ga", 0.5026, 0.501, 0.9998], ["Ga", 0.672, 0.8303, 0.0029], ["Ga", 0.5028, 0.9993, 0.0016], ["Ga", 0.6664, 0.3297, 0.0012], ["Ga", 0.838, 0.6652, 0.9989], ["Ga", 0.8318, 0.1608, 0.0017], ["N", 0.1698, 0.6693, 0.0133], ["N", 0.3374, 0.0034, 0.0136], ["N", 0.1692, 0.1639, 0.0123], ["N", 0.3327, 0.5005, 0.0128], ["N", 0.5045, 0.8333, 0.0146], ["N", 0.4988, 0.3318, 0.0134], ["N", 0.6709, 0.662, 0.0144], ["N", 0.8381, 0.9988, 0.0149], ["N", 0.6682, 0.165, 0.0152], ["N", 0.8336, 0.4982, 0.0137], ["N", 0.0035, 0.8328, 0.0134], ["N", 0.9999, 0.329, 0.0144], ["Ga", 0.1677, 0.6678, 0.0558], ["Ga", 0.3336, 0.001, 0.0558], ["Ga", 0.1674, 0.1659, 0.0553], ["Ga", 0.3334, 0.5004, 0.0556], ["Ga", 0.5002, 0.8331, 0.0565], ["Ga", 0.499, 0.3326, 0.0557], ["Ga", 0.6674, 0.6653, 0.0564], ["Ga", 0.8347, 0.0002, 0.0567], ["Ga", 0.6669, 0.1665, 0.0568], ["Ga", 0.8331, 0.5002, 0.0561], ["Ga", 0.0005, 0.8332, 0.0557], ["Ga", 0.0002, 0.3327, 0.0565], ["N", 0.0, 0.5, 0.07], ["N", 0.1667, 0.8333, 0.07], ["N", 0.0, 0.0, 0.07], ["N", 0.1667, 0.3333, 0.07], ["N", 0.3333, 0.6667, 0.07], ["N", 0.3333, 0.1667, 0.07], ["N", 0.5, 0.5, 0.07], ["N", 0.6667, 0.8333, 0.07], ["N", 0.5, 0.0, 0.07], ["N", 0.6667, 0.3333, 0.07], ["N", 0.8333, 0.6667, 0.07], ["N", 0.8333, 0.1667, 0.07], ["Ga", 0.0, 0.5, 0.1123], ["Ga", 0.1667, 0.8333, 0.1123], ["Ga", 0.0, 0.0, 0.1123], ["Ga", 0.1667, 0.3333, 0.1123], ["Ga", 0.3333, 0.6667, 0.1123], ["Ga", 0.3333, 0.1667, 0.1123], ["Ga", 0.5, 0.5, 0.1123], ["Ga", 0.6667, 0.8333, 0.1123], ["Ga", 0.5, 0.0, 0.1123], ["Ga", 0.6667, 0.3333, 0.1123], ["Ga", 0.8333, 0.6667, 0.1123], ["Ga", 0.8333, 0.1667, 0.1123], ["N", 0.1667, 0.6667, 0.1262], ["N", 0.3333, 1.0, 0.1262], ["N", 0.1667, 0.1667, 0.1262], ["N", 0.3333, 0.5, 0.1262], ["N", 0.5, 0.8333, 0.1262], ["N", 0.5, 0.3333, 0.1262], ["N", 0.6667, 0.6667, 0.1262], ["N", 0.8333, 1.0, 0.1262], ["N", 0.6667, 0.1667, 0.1262], ["N", 0.8333, 0.5, 0.1262], ["N", 0.0, 0.8333, 0.1262], ["N", 1.0, 0.3333, 0.1262], ["Ga", 0.1667, 0.6667, 0.1685], ["Ga", 0.3333, 1.0, 0.1685], ["Ga", 0.1667, 0.1667, 0.1685], ["Ga", 0.3333, 0.5, 0.1685], ["Ga", 0.5, 0.8333, 0.1685], ["Ga", 0.5, 0.3333, 0.1685], ["Ga", 0.6667, 0.6667, 0.1685], ["Ga", 0.8333, 1.0, 0.1685], ["Ga", 0.6667, 0.1667, 0.1685], ["Ga", 0.8333, 0.5, 0.1685], ["Ga", 0.0, 0.8333, 0.1685], ["Ga", 1.0, 0.3333, 0.1685], ["N", 0.0, 0.5, 0.1824], ["N", 0.1667, 0.8333, 0.1824], ["N", 0.0, 0.0, 0.1824], ["N", 0.1667, 0.3333, 0.1824], ["N", 0.3333, 0.6667, 0.1824], ["N", 0.3333, 0.1667, 0.1824], ["N", 0.5, 0.5, 0.1824], ["N", 0.6667, 0.8333, 0.1824], ["N", 0.5, 0.0, 0.1824], ["N", 0.6667, 0.3333, 0.1824], ["N", 0.8333, 0.6667, 0.1824], ["N", 0.8333, 0.1667, 0.1824], ["Ga", 0.0, 0.5, 0.2247], ["Ga", 0.1667, 0.8333, 0.2247], ["Ga", 0.0, 0.0, 0.2247], ["Ga", 0.1667, 0.3333, 0.2247], ["Ga", 0.3333, 0.6667, 0.2247], ["Ga", 0.3333, 0.1667, 0.2247], ["Ga", 0.5, 0.5, 0.2247], ["Ga", 0.6667, 0.8333, 0.2247], ["Ga", 0.5, 0.0, 0.2247], ["Ga", 0.6667, 0.3333, 0.2247], ["Ga", 0.8333, 0.6667, 0.2247], ["Ga", 0.8333, 0.1667, 0.2247], ["N", 0.1667, 0.6667, 0.2385], ["N", 0.3333, 1.0, 0.2385], ["N", 0.1667, 0.1667, 0.2385], ["N", 0.3333, 0.5, 0.2385], ["N", 0.5, 0.8333, 0.2385], ["N", 0.5, 0.3333, 0.2385], ["N", 0.6667, 0.6667, 0.2385], ["N", 0.8333, 1.0, 0.2385], ["N", 0.6667, 0.1667, 0.2385], ["N", 0.8333, 0.5, 0.2385], ["N", 0.0, 0.8333, 0.2385], ["N", 1.0, 0.3333, 0.2385], ["H", 0.3333, 1.0, 0.2606], ["H", 0.1667, 0.1667, 0.2606], ["H", 0.3333, 0.5, 0.2606], ["H", 0.5, 0.8333, 0.2606], ["H", 0.6667, 0.6667, 0.2606], ["H", 0.6667, 0.1667, 0.2606], ["H", 0.8333, 0.5, 0.2606], ["H", 0.0, 0.8333, 0.2606], ["H", 1.0, 0.3333, 0.2606], ["O", 0.8475, 0.168, 0.8494], ["O", 0.8226, 0.5253, 0.7995], ["O", 0.298, 0.381, 0.7178], ["Dy", 0.9599, 0.5012, 0.7674], ["Dy", 0.3249, 0.5032, 0.9374], ["Dy", 0.3509, 0.265, 0.8664], ["O", 0.6454, 0.2794, 0.8311], ["O", 0.6972, 0.9186, 0.7165], ["Dy", 0.0738, 0.3191, 0.73], ["O", 0.8716, 0.4365, 0.8655], ["O", 0.9767, 0.7146, 0.8978], ["O", 0.379, 0.6712, 0.8067], ["Dy", 0.7438, 0.8137, 0.7549], ["Dy", 0.9245, 0.7701, 0.8108], ["O", 0.1807, 0.0281, 0.8945], ["O", 0.6891, 0.7038, 0.7969], ["O", 0.8746, 0.6722, 0.6482], ["Dy", 0.9166, 0.1749, 0.8003], ["Ga", 0.2748, 0.6628, 0.8891], ["O", 0.4847, 0.2032, 0.8956], ["O", 0.1074, 0.2493, 0.7753], ["O", 0.5131, 0.0021, 0.9613], ["O", 0.1413, 0.5063, 0.9097], ["O", 0.5004, 0.6593, 0.7512], ["Dy", 0.1638, 0.9955, 0.6752], ["O", 0.1237, 0.814, 0.7115], ["O", 0.5786, 0.0251, 0.91], ["Dy", 0.0533, 0.6705, 0.9377], ["Dy", 0.663, 0.6187, 0.6638], ["Dy", 0.2486, 0.7585, 0.7414], ["O", 0.694, 0.8248, 0.6481], ["O", 0.0109, 0.0069, 0.6471], ["O", 0.441, 0.6748, 0.9014], ["Ga", 0.8382, 0.8241, 0.9433], ["O", 0.3375, 0.1638, 0.9556], ["O", 0.9713, 0.9973, 0.8212], ["Dy", 0.6693, 0.1924, 0.8763], ["Dy", 0.0054, 0.6153, 0.6789], ["Dy", 0.6717, 0.0934, 0.7449], ["O", 0.3388, 0.6697, 0.6426], ["O", 0.645, 0.2997, 0.9619], ["O", 0.9915, 0.9863, 0.9584], ["Dy", 0.9737, 0.3175, 0.934], ["Ga", 0.7124, 0.4133, 0.7143], ["Dy", 0.1896, 0.138, 0.802], ["O", 0.1774, 0.2861, 0.8377], ["O", 0.8949, 0.5266, 0.722], ["O", 0.1679, 0.5279, 0.7532], ["O", 0.8663, 0.6832, 0.9583], ["O", 0.3532, 0.7449, 0.6969], ["O", 0.1482, 0.3392, 0.6462], ["O", 0.3662, 0.6953, 0.9593], ["O", 0.621, 0.2206, 0.7166], ["Ga", 0.1281, 0.8561, 0.8789], ["Ga", 0.3553, 0.8222, 0.6613], ["O", 0.0038, 0.985, 0.7083], ["O", 0.7841, 0.2903, 0.9146], ["Dy", 0.8874, 0.0071, 0.8677], ["O", 0.1524, 0.3177, 0.9594], ["O", 0.4888, 0.4707, 0.848], ["O", 0.402, 0.3606, 0.7826], ["O", 0.1856, 0.8176, 0.6503], ["Ga", 0.4739, 0.508, 0.7295], ["Ga", 0.8353, 0.408, 0.8265], ["O", 0.4681, 0.4867, 0.6441], ["Dy", 0.0631, 0.3706, 0.8615], ["Ga", 0.0728, 0.9185, 0.7371], ["Ga", 0.5107, 0.7817, 0.7189], ["Dy", 0.3102, 0.5064, 0.6739], ["O", 0.4955, 0.4989, 0.9601], ["O", 0.8149, 0.1474, 0.9616], ["O", 0.1088, 0.8272, 0.8406], ["O", 0.8774, 0.2726, 0.7595], ["O", 0.1251, 0.7226, 0.7821], ["Dy", 0.2534, 0.7637, 0.8207], ["Ga", 0.8309, 0.5711, 0.8786], ["Ga", 0.9841, 0.3226, 0.6642], ["O", 0.3373, 0.3468, 0.9095], ["O", 0.5322, 0.6319, 0.6975], ["O", 0.1953, 0.8567, 0.959], ["Dy", 0.3658, 0.0098, 0.927], ["O", 0.7864, 0.6488, 0.848], ["O", 0.9561, 0.4585, 0.6446], ["O", 0.018, 0.1971, 0.8989], ["O", 0.5451, 0.1582, 0.7743], ["O", 0.6795, 0.5261, 0.9014], ["O", 0.1043, 0.4778, 0.6909], ["O", 0.5957, 0.4467, 0.7379], ["O", 0.2046, 0.6024, 0.8537], ["Dy", 0.4217, 0.209, 0.7449], ["O", 0.989, 0.4012, 0.8127], ["O", 0.3569, 0.1446, 0.8278], ["O", 0.3492, 0.1113, 0.7024], ["O", 0.6645, 0.4208, 0.6763], ["O", 0.2559, 0.8147, 0.8996], ["Dy", 0.5408, 0.3691, 0.9312], ["O", 0.2162, 0.0415, 0.7612], ["Dy", 0.6138, 0.6564, 0.8759], ["Dy", 0.2838, 0.4732, 0.7869], ["Dy", 0.5995, 0.481, 0.8093], ["Ga", 0.498, 0.122, 0.8123], ["O", 0.8373, 0.1601, 0.6454], ["Dy", 0.1518, 0.1479, 0.9302], ["Ga", 0.6724, 0.1637, 0.9441], ["O", 0.9319, 0.8145, 0.7626], ["O", 0.4714, 0.9524, 0.824], ["O", 0.0007, 0.4888, 0.9623], ["O", 0.4672, 0.8911, 0.7452], ["O", 0.4951, 0.9936, 0.6484], ["O", 0.9197, 0.2061, 0.6976], ["Dy", 0.5887, 0.8376, 0.8125], ["Dy", 0.5163, 0.1882, 0.6724], ["O", 0.6912, 0.8199, 0.9638], ["Dy", 0.8481, 0.0035, 0.6766], ["Dy", 0.561, 0.8474, 0.9341], ["O", 0.3373, 0.1485, 0.6457], ["O", 0.7754, 0.8466, 0.9077], ["O", 0.74, 0.9846, 0.7793], ["O", 0.6788, 0.8535, 0.8535]]}, "structure_after_r2scan": {"lattice_angstrom": [[9.567, 5.524, 0.0], [-9.567, 5.524, 0.0], [0.0, 0.0, 46.236]], "sites_fractional": [["Ga", 0.9961, 0.4941, 0.6069], ["Ga", 0.1666, 0.8304, 0.6086], ["Ga", 0.9994, 0.0032, 0.6083], ["Ga", 0.1634, 0.3333, 0.6077], ["Ga", 0.3328, 0.6655, 0.6042], ["Ga", 0.3267, 0.1616, 0.6071], ["Ga", 0.4912, 0.4976, 0.606], ["Ga", 0.6689, 0.835, 0.609], ["Ga", 0.4986, 0.9994, 0.6082], ["Ga", 0.6682, 0.3367, 0.599], ["Ga", 0.8428, 0.6712, 0.6092], ["Ga", 0.8345, 0.1658, 0.607], ["N", 0.1617, 0.6641, 0.5932], ["N", 0.3318, 0.9959, 0.5933], ["N", 0.1657, 0.1688, 0.5931], ["N", 0.3282, 0.4977, 0.5915], ["N", 0.5034, 0.8365, 0.5933], ["N", 0.4969, 0.3311, 0.5932], ["N", 0.6688, 0.6647, 0.5949], ["N", 0.8325, 0.999, 0.5929], ["N", 0.6646, 0.166, 0.5936], ["N", 0.8345, 0.5036, 0.5922], ["N", 0.0044, 0.8368, 0.5941], ["N", 0.9978, 0.3316, 0.5921], ["Ga", 0.1657, 0.6669, 0.5509], ["Ga", 0.3327, 0.9987, 0.5512], ["Ga", 0.1657, 0.167, 0.5512], ["Ga", 0.3317, 0.499, 0.5501], ["Ga", 0.5017, 0.8343, 0.5511], ["Ga", 0.4974, 0.3329, 0.5501], ["Ga", 0.6679, 0.6673, 0.552], ["Ga", 0.8335, 0.9993, 0.5512], ["Ga", 0.6664, 0.1642, 0.5503], ["Ga", 0.8358, 0.5031, 0.5499], ["Ga", 0.0012, 0.8345, 0.5516], ["Ga", 0.0004, 0.3331, 0.5507], ["N", 0.0, 0.5, 0.5368], ["N", 0.1667, 0.8333, 0.5368], ["N", 0.0, 0.0, 0.5368], ["N", 0.1667, 0.3333, 0.5368], ["N", 0.3333, 0.6667, 0.5368], ["N", 0.3333, 0.1667, 0.5368], ["N", 0.5, 0.5, 0.5368], ["N", 0.6667, 0.8333, 0.5368], ["N", 0.5, 0.0, 0.5368], ["N", 0.6667, 0.3333, 0.5368], ["N", 0.8333, 0.6667, 0.5368], ["N", 0.8333, 0.1667, 0.5368], ["Ga", 0.0, 0.5, 0.4945], ["Ga", 0.1667, 0.8333, 0.4945], ["Ga", 0.0, 0.0, 0.4945], ["Ga", 0.1667, 0.3333, 0.4945], ["Ga", 0.3333, 0.6667, 0.4945], ["Ga", 0.3333, 0.1667, 0.4945], ["Ga", 0.5, 0.5, 0.4945], ["Ga", 0.6667, 0.8333, 0.4945], ["Ga", 0.5, 0.0, 0.4945], ["Ga", 0.6667, 0.3333, 0.4945], ["Ga", 0.8333, 0.6667, 0.4945], ["Ga", 0.8333, 0.1667, 0.4945], ["N", 0.1667, 0.6667, 0.4806], ["N", 0.3333, 1.0, 0.4806], ["N", 0.1667, 0.1667, 0.4806], ["N", 0.3333, 0.5, 0.4806], ["N", 0.5, 0.8333, 0.4806], ["N", 0.5, 0.3333, 0.4806], ["N", 0.6667, 0.6667, 0.4806], ["N", 0.8333, 1.0, 0.4806], ["N", 0.6667, 0.1667, 0.4806], ["N", 0.8333, 0.5, 0.4806], ["N", 0.0, 0.8333, 0.4806], ["N", 1.0, 0.3333, 0.4806], ["Ga", 0.1667, 0.6667, 0.4383], ["Ga", 0.3333, 1.0, 0.4383], ["Ga", 0.1667, 0.1667, 0.4383], ["Ga", 0.3333, 0.5, 0.4383], ["Ga", 0.5, 0.8333, 0.4383], ["Ga", 0.5, 0.3333, 0.4383], ["Ga", 0.6667, 0.6667, 0.4383], ["Ga", 0.8333, 1.0, 0.4383], ["Ga", 0.6667, 0.1667, 0.4383], ["Ga", 0.8333, 0.5, 0.4383], ["Ga", 0.0, 0.8333, 0.4383], ["Ga", 1.0, 0.3333, 0.4383], ["N", 0.0, 0.5, 0.4245], ["N", 0.1667, 0.8333, 0.4245], ["N", 0.0, 0.0, 0.4245], ["N", 0.1667, 0.3333, 0.4245], ["N", 0.3333, 0.6667, 0.4245], ["N", 0.3333, 0.1667, 0.4245], ["N", 0.5, 0.5, 0.4245], ["N", 0.6667, 0.8333, 0.4245], ["N", 0.5, 0.0, 0.4245], ["N", 0.6667, 0.3333, 0.4245], ["N", 0.8333, 0.6667, 0.4245], ["N", 0.8333, 0.1667, 0.4245], ["Ga", 0.0, 0.5, 0.3821], ["Ga", 0.1667, 0.8333, 0.3821], ["Ga", 0.0, 0.0, 0.3821], ["Ga", 0.1667, 0.3333, 0.3821], ["Ga", 0.3333, 0.6667, 0.3821], ["Ga", 0.3333, 0.1667, 0.3821], ["Ga", 0.5, 0.5, 0.3821], ["Ga", 0.6667, 0.8333, 0.3821], ["Ga", 0.5, 0.0, 0.3821], ["Ga", 0.6667, 0.3333, 0.3821], ["Ga", 0.8333, 0.6667, 0.3821], ["Ga", 0.8333, 0.1667, 0.3821], ["N", 0.1667, 0.6667, 0.3683], ["N", 0.3333, 1.0, 0.3683], ["N", 0.1667, 0.1667, 0.3683], ["N", 0.3333, 0.5, 0.3683], ["N", 0.5, 0.8333, 0.3683], ["N", 0.5, 0.3333, 0.3683], ["N", 0.6667, 0.6667, 0.3683], ["N", 0.8333, 1.0, 0.3683], ["N", 0.6667, 0.1667, 0.3683], ["N", 0.8333, 0.5, 0.3683], ["N", 0.0, 0.8333, 0.3683], ["N", 1.0, 0.3333, 0.3683], ["H", 0.3333, 1.0, 0.3462], ["H", 0.1667, 0.1667, 0.3462], ["H", 0.3333, 0.5, 0.3462], ["H", 0.5, 0.8333, 0.3462], ["H", 0.6667, 0.6667, 0.3462], ["H", 0.6667, 0.1667, 0.3462], ["H", 0.8333, 0.5, 0.3462], ["H", 0.0, 0.8333, 0.3462], ["H", 1.0, 0.3333, 0.3462], ["Ga", 0.0003, 0.4994, 0.0017], ["Ga", 0.1726, 0.841, 0.999], ["Ga", 0.9991, 0.9983, 0.9986], ["Ga", 0.1642, 0.3316, 0.0001], ["Ga", 0.3375, 0.6746, 0.9992], ["Ga", 0.3359, 0.1686, 0.9965], ["Ga", 0.5004, 0.5026, 0.9997], ["Ga", 0.6701, 0.8323, 0.0026], ["Ga", 0.5011, 0.0012, 0.0013], ["Ga", 0.6647, 0.3316, 0.0011], ["Ga", 0.8363, 0.6677, 0.9987], ["Ga", 0.83, 0.1626, 0.0016], ["N", 0.1691, 0.6712, 0.0134], ["N", 0.3362, 0.0055, 0.0136], ["N", 0.1679, 0.1654, 0.0121], ["N", 0.3312, 0.5021, 0.0129], ["N", 0.5037, 0.8359, 0.0146], ["N", 0.4974, 0.3337, 0.0133], ["N", 0.6693, 0.664, 0.0142], ["N", 0.8371, 0.0006, 0.0147], ["N", 0.6667, 0.167, 0.0151], ["N", 0.8321, 0.5004, 0.0136], ["N", 0.0025, 0.8346, 0.0132], ["N", 0.9987, 0.3308, 0.0143], ["Ga", 0.1677, 0.6681, 0.0557], ["Ga", 0.3334, 0.0013, 0.0557], ["Ga", 0.1671, 0.166, 0.0551], ["Ga", 0.333, 0.5006, 0.0555], ["Ga", 0.5002, 0.8336, 0.0565], ["Ga", 0.4987, 0.3328, 0.0556], ["Ga", 0.6673, 0.6655, 0.0562], ["Ga", 0.8346, 0.0004, 0.0565], ["Ga", 0.6666, 0.1667, 0.0567], ["Ga", 0.8328, 0.5005, 0.056], ["Ga", 0.0003, 0.8335, 0.0555], ["Ga", 0.0, 0.3329, 0.0564], ["N", 0.0, 0.5, 0.07], ["N", 0.1667, 0.8333, 0.07], ["N", 0.0, 0.0, 0.07], ["N", 0.1667, 0.3333, 0.07], ["N", 0.3333, 0.6667, 0.07], ["N", 0.3333, 0.1667, 0.07], ["N", 0.5, 0.5, 0.07], ["N", 0.6667, 0.8333, 0.07], ["N", 0.5, 0.0, 0.07], ["N", 0.6667, 0.3333, 0.07], ["N", 0.8333, 0.6667, 0.07], ["N", 0.8333, 0.1667, 0.07], ["Ga", 0.0, 0.5, 0.1123], ["Ga", 0.1667, 0.8333, 0.1123], ["Ga", 0.0, 0.0, 0.1123], ["Ga", 0.1667, 0.3333, 0.1123], ["Ga", 0.3333, 0.6667, 0.1123], ["Ga", 0.3333, 0.1667, 0.1123], ["Ga", 0.5, 0.5, 0.1123], ["Ga", 0.6667, 0.8333, 0.1123], ["Ga", 0.5, 0.0, 0.1123], ["Ga", 0.6667, 0.3333, 0.1123], ["Ga", 0.8333, 0.6667, 0.1123], ["Ga", 0.8333, 0.1667, 0.1123], ["N", 0.1667, 0.6667, 0.1262], ["N", 0.3333, 1.0, 0.1262], ["N", 0.1667, 0.1667, 0.1262], ["N", 0.3333, 0.5, 0.1262], ["N", 0.5, 0.8333, 0.1262], ["N", 0.5, 0.3333, 0.1262], ["N", 0.6667, 0.6667, 0.1262], ["N", 0.8333, 1.0, 0.1262], ["N", 0.6667, 0.1667, 0.1262], ["N", 0.8333, 0.5, 0.1262], ["N", 0.0, 0.8333, 0.1262], ["N", 1.0, 0.3333, 0.1262], ["Ga", 0.1667, 0.6667, 0.1685], ["Ga", 0.3333, 1.0, 0.1685], ["Ga", 0.1667, 0.1667, 0.1685], ["Ga", 0.3333, 0.5, 0.1685], ["Ga", 0.5, 0.8333, 0.1685], ["Ga", 0.5, 0.3333, 0.1685], ["Ga", 0.6667, 0.6667, 0.1685], ["Ga", 0.8333, 1.0, 0.1685], ["Ga", 0.6667, 0.1667, 0.1685], ["Ga", 0.8333, 0.5, 0.1685], ["Ga", 0.0, 0.8333, 0.1685], ["Ga", 1.0, 0.3333, 0.1685], ["N", 0.0, 0.5, 0.1824], ["N", 0.1667, 0.8333, 0.1824], ["N", 0.0, 0.0, 0.1824], ["N", 0.1667, 0.3333, 0.1824], ["N", 0.3333, 0.6667, 0.1824], ["N", 0.3333, 0.1667, 0.1824], ["N", 0.5, 0.5, 0.1824], ["N", 0.6667, 0.8333, 0.1824], ["N", 0.5, 0.0, 0.1824], ["N", 0.6667, 0.3333, 0.1824], ["N", 0.8333, 0.6667, 0.1824], ["N", 0.8333, 0.1667, 0.1824], ["Ga", 0.0, 0.5, 0.2247], ["Ga", 0.1667, 0.8333, 0.2247], ["Ga", 0.0, 0.0, 0.2247], ["Ga", 0.1667, 0.3333, 0.2247], ["Ga", 0.3333, 0.6667, 0.2247], ["Ga", 0.3333, 0.1667, 0.2247], ["Ga", 0.5, 0.5, 0.2247], ["Ga", 0.6667, 0.8333, 0.2247], ["Ga", 0.5, 0.0, 0.2247], ["Ga", 0.6667, 0.3333, 0.2247], ["Ga", 0.8333, 0.6667, 0.2247], ["Ga", 0.8333, 0.1667, 0.2247], ["N", 0.1667, 0.6667, 0.2385], ["N", 0.3333, 1.0, 0.2385], ["N", 0.1667, 0.1667, 0.2385], ["N", 0.3333, 0.5, 0.2385], ["N", 0.5, 0.8333, 0.2385], ["N", 0.5, 0.3333, 0.2385], ["N", 0.6667, 0.6667, 0.2385], ["N", 0.8333, 1.0, 0.2385], ["N", 0.6667, 0.1667, 0.2385], ["N", 0.8333, 0.5, 0.2385], ["N", 0.0, 0.8333, 0.2385], ["N", 1.0, 0.3333, 0.2385], ["H", 0.3333, 1.0, 0.2606], ["H", 0.1667, 0.1667, 0.2606], ["H", 0.3333, 0.5, 0.2606], ["H", 0.5, 0.8333, 0.2606], ["H", 0.6667, 0.6667, 0.2606], ["H", 0.6667, 0.1667, 0.2606], ["H", 0.8333, 0.5, 0.2606], ["H", 0.0, 0.8333, 0.2606], ["H", 1.0, 0.3333, 0.2606], ["O", 0.8377, 0.1755, 0.851], ["O", 0.8081, 0.5344, 0.8011], ["O", 0.2959, 0.3942, 0.7196], ["Dy", 0.9436, 0.5096, 0.7677], ["Dy", 0.32, 0.5079, 0.937], ["Dy", 0.3552, 0.2809, 0.8654], ["O", 0.6374, 0.2764, 0.8316], ["O", 0.6921, 0.9453, 0.7163], ["Dy", 0.0714, 0.3298, 0.7326], ["O", 0.8597, 0.4516, 0.8658], ["O", 0.9693, 0.7272, 0.8993], ["O", 0.3582, 0.6793, 0.803], ["Dy", 0.7462, 0.8385, 0.7536], ["Dy", 0.9133, 0.7787, 0.8111], ["O", 0.184, 0.0341, 0.8959], ["O", 0.6823, 0.7159, 0.7962], ["O", 0.8671, 0.6729, 0.649], ["Dy", 0.8928, 0.1775, 0.8014], ["Ga", 0.2653, 0.6649, 0.8879], ["O", 0.4798, 0.2122, 0.895], ["O", 0.0802, 0.2441, 0.7769], ["O", 0.5088, 0.005, 0.9612], ["O", 0.1317, 0.51, 0.9091], ["O", 0.5108, 0.6946, 0.7515], ["Dy", 0.15, 0.991, 0.6753], ["O", 0.12, 0.8134, 0.7134], ["O", 0.5726, 0.0323, 0.9099], ["Dy", 0.0492, 0.675, 0.9374], ["Dy", 0.6572, 0.6298, 0.6647], ["Dy", 0.2408, 0.7512, 0.7432], ["O", 0.6871, 0.8338, 0.6483], ["O", 0.0033, 0.0106, 0.6474], ["O", 0.4308, 0.6783, 0.9011], ["Ga", 0.8316, 0.8277, 0.9426], ["O", 0.3335, 0.1677, 0.9554], ["O", 0.9563, 0.0068, 0.8218], ["Dy", 0.6626, 0.2003, 0.8765], ["Dy", 0.9977, 0.6181, 0.6804], ["Dy", 0.6538, 0.1081, 0.7459], ["O", 0.3355, 0.6767, 0.6432], ["O", 0.6401, 0.3037, 0.9617], ["O", 0.9875, 0.9893, 0.9579], ["Dy", 0.9686, 0.3211, 0.9344], ["Ga", 0.6929, 0.4261, 0.7166], ["Dy", 0.1707, 0.1387, 0.8021], ["O", 0.1712, 0.3055, 0.8373], ["O", 0.8787, 0.5328, 0.7226], ["O", 0.1481, 0.5253, 0.7572], ["O", 0.862, 0.6874, 0.9581], ["O", 0.3491, 0.7511, 0.6973], ["O", 0.1504, 0.3519, 0.6469], ["O", 0.3655, 0.6994, 0.9596], ["O", 0.5997, 0.2329, 0.7179], ["Ga", 0.1203, 0.8633, 0.8791], ["Ga", 0.3494, 0.828, 0.6618], ["O", 0.9795, 0.9653, 0.7085], ["O", 0.7815, 0.2971, 0.9146], ["Dy", 0.8649, 0.0029, 0.8671], ["O", 0.1494, 0.3224, 0.9593], ["O", 0.4884, 0.4821, 0.8443], ["O", 0.3684, 0.3706, 0.7829], ["O", 0.178, 0.8198, 0.6509], ["Ga", 0.4653, 0.5291, 0.7334], ["Ga", 0.822, 0.416, 0.8272], ["O", 0.4641, 0.4967, 0.6448], ["Dy", 0.0451, 0.3712, 0.8635], ["Ga", 0.063, 0.9144, 0.7378], ["Ga", 0.5098, 0.8036, 0.719], ["Dy", 0.3087, 0.5173, 0.6756], ["O", 0.4877, 0.4997, 0.9601], ["O", 0.8101, 0.1521, 0.9617], ["O", 0.0997, 0.8388, 0.8408], ["O", 0.86, 0.282, 0.7609], ["O", 0.1117, 0.7309, 0.7825], ["Dy", 0.2414, 0.7736, 0.8206], ["Ga", 0.8233, 0.5897, 0.8789], ["Ga", 0.9859, 0.3313, 0.665], ["O", 0.333, 0.3531, 0.9089], ["O", 0.5309, 0.6431, 0.6992], ["O", 0.1931, 0.8583, 0.959], ["Dy", 0.3598, 0.0142, 0.9264], ["O", 0.7946, 0.6931, 0.8514], ["O", 0.9545, 0.4647, 0.6454], ["O", 0.0103, 0.1998, 0.8989], ["O", 0.5273, 0.1779, 0.7744], ["O", 0.6645, 0.533, 0.9001], ["O", 0.1023, 0.491, 0.6926], ["O", 0.585, 0.4624, 0.7433], ["O", 0.1975, 0.6025, 0.8523], ["Dy", 0.3984, 0.2215, 0.7444], ["O", 0.9782, 0.4083, 0.8141], ["O", 0.344, 0.1531, 0.8276], ["O", 0.3301, 0.1218, 0.7025], ["O", 0.6432, 0.4288, 0.6788], ["O", 0.247, 0.8164, 0.899], ["Dy", 0.5361, 0.3742, 0.9308], ["O", 0.2002, 0.0501, 0.7613], ["Dy", 0.6006, 0.6638, 0.8738], ["Dy", 0.2342, 0.4587, 0.7981], ["Dy", 0.5804, 0.4904, 0.8023], ["Ga", 0.4845, 0.1297, 0.8121], ["O", 0.8373, 0.169, 0.646], ["Dy", 0.147, 0.1532, 0.9293], ["Ga", 0.6672, 0.1674, 0.9438], ["O", 0.9221, 0.8182, 0.7635], ["O", 0.4562, 0.9576, 0.8221], ["O", 0.9993, 0.4942, 0.9625], ["O", 0.4543, 0.906, 0.7451], ["O", 0.4876, 0.0019, 0.6494], ["O", 0.931, 0.2163, 0.6979], ["Dy", 0.5687, 0.8369, 0.8094], ["Dy", 0.5008, 0.1976, 0.6733], ["O", 0.6861, 0.8244, 0.9635], ["Dy", 0.8424, 0.0117, 0.677], ["Dy", 0.5556, 0.851, 0.9334], ["O", 0.3225, 0.1463, 0.6458], ["O", 0.7608, 0.8513, 0.9076], ["O", 0.724, 0.9944, 0.7791], ["O", 0.6547, 0.8607, 0.8522]]}, "definitions": "The barrier for holes is the channel's valence edge less the insulator's, and that for electrons is the insulator's conduction edge less the channel's. By our own rule, the glass's valence edge passes over one filled level for every 20 anions, which in oxides usually puts it 0.2 to 0.7 eV under the highest, and with nitrogen can put it further. Its conduction edge passes over up to as many empty levels that are spread over fewer than ten atoms.", "notes_on_the_results": {"known_limit": "Against 12 measured cases on GaN and SiC, ten of this method's conduction edges were within about 0.8 eV, as often high as low. MgO's was about 3 eV too low, and that of an oxide of Al and Ti 1.5 eV too high. So a change in the barrier for electrons between insulators was no better than predicting none. Where our DFT code holds a lanthanide's 4f shell in the core, it uses pslibrary's PAW files with an added f projector. That projector was set by agreement with VASP, so a repeat in VASP isn't wholly independent. "}, "run_times": ["r²SCAN and HSE06 on the channel's crystal in our DFT code (4 atoms): 11 s on 16 vCPUs (Intel Xeon).", "melt, quench and vibrations of the glass with PET-MAD, 6 runs (100 atoms): 1,215 to 1,821 s each on 4 vCPUs (AMD EPYC, Intel Xeon).", "r²SCAN relaxation of the glass in our DFT code, 6 runs (100 atoms): 254 to 564 s each on 16 vCPUs (AMD EPYC, Intel Xeon).", "levels of the glass in our DFT code, once with HSE06 and twice with dielectric-dependent PBE0, 6 runs (100 atoms): 234 to 419 s each on 16 vCPUs (AMD EPYC).", "melt and quench of the insulator on the channel with PET-MAD, 10 runs (287 atoms): 783 to 1,581 s each on 16 vCPUs (AMD EPYC, Intel Xeon).", "r²SCAN relaxation of the stack in our DFT code, 10 runs (377 atoms): 575 to 820 s each on 16 vCPUs (AMD EPYC, Intel Xeon)."]}